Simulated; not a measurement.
{"material": "amorphous Si₃₇Ta₃₃Hf₃₀ oxide", "family": "amorphous high-κ oxides", "design": {"base": "Ta", "second": "Hf", "second_percent": 30, "third": "Si", "third_percent": 37, "fourth": null, "fourth_percent": 0, "nitrogen": 0}, "nominal_atomic_percent": {"Hf": 9.48, "O": 68.4, "Si": 11.69, "Ta": 10.43}, "method": "One cell of this glass, which learned potentials quenched from the melt and DFT then relaxed. One cell's values scatter about the glass's. Springs kept the hot anions from pairing. So fast a quench leaves more disorder than a real glass has, and the composition may really crystallise or unmix. VASP then calculated the cells in r²SCAN+rVV10 at one k-point, without spin. A cell counts as relaxed if no force is over 0.15 eV/Å. A learned potential proposes how the ions follow a strain or a field, and directions in which it slides are pinned. That can leave one cell's modulus a fifth too high. The moduli are Voigt's averages, an upper bound. Neighbours are counted within 1.32 times the cation's usual distance to its three nearest anions, and their means are over the cations. The mean bond length averages each kind of bond's median. The formation energy is from the elements' crystals and molecules, whose runs had their own cutoff and k-meshes, with no correction. The electrons' responses are plain r²SCAN's. The spectrum is of independent electrons on a finer mesh, with the empty bands raised by HSE06's shift. Tauc's line is fitted where α is 30,000 to 200,000 per cm, and no gap is given where it ends well below the cells' lowest transitions. The index is at 633 nm, from ε∞ in a finite field, with that spectrum's dispersion.", "check_against_measurements": {"summary": "Against measurements on dense films and bulk glasses of oxides and oxynitrides, this method's mean error, and its root-mean-square error in a change, were: density 1% low and 5% (45 cases); Young's modulus 18% low and 21% (29 cases); index 1% high and 3% (34 cases); dielectric constant κ 3% low and 37% (76 cases); Tauc gap 13% low and 23% (31 cases, and 1 with no value). Over amorphous materials of all sorts, they were 1% high and 2% for 50 bond lengths, and 1% high and 13% for 53 coordination numbers. No formation energy or thermal conductivity was compared.", "properties": {"density": {"bar": "met", "least_change_taken_as_resolved": "12%"}, "Young's modulus": {"bar": "missed, with an error in a change of 21% (23% among films), against a bar of 11% and 64% for predicting no change", "least_change_taken_as_resolved": "26%"}, "refractive index": {"bar": "missed, with an error in a change of 4.1% among films, against a bar of 3.5% and 19% for predicting no change", "least_change_taken_as_resolved": "7%"}, "dielectric constant κ": {"bar": "missed, with an error in a change of 37% (45% among films), against a bar of 15% and 90% for predicting no change", "least_change_taken_as_resolved": "57%"}, "Tauc gap": {"bar": "missed, with an error in a change of 23%, against a bar of 9% and 39% for predicting no change", "least_change_taken_as_resolved": "26%"}, "mean bond length": {"bar": "missed, with an error in a change of 2.7% among films, against a bar of 2% and 22% for predicting no change", "least_change_taken_as_resolved": "4%"}, "mean coordination number": {"bar": "missed, with an error in a change of 13% (15% among films), against a bar of 10% and 69% for predicting no change", "least_change_taken_as_resolved": "17%"}}}, "atoms_in_the_cell": {"Hf": 10, "O": 69, "Si": 12, "Ta": 10}, "density_g_per_cm3": 5.751, "youngs_modulus_gpa": 79.512, "mean_coordination": 4.938, "mean_bond_length_angstrom": 1.89, "formation_energy_ev_per_atom": -3.157, "static_dielectric_constant": 10.608, "refractive_index": 1.818, "tauc_gap_ev": 5.144, "bulk_modulus_gpa": 47.59, "shear_modulus_gpa": 32.546, "electronic_dielectric_constant": 3.215, "hse06_gap_between_levels_at_gamma_ev": 5.107, "failures": [], "structure_from_the_learned_potential": {"cubic_cell_side_angstrom": 11.377, "positions_angstrom": {"Hf": [[10.215, 5.742, 1.431], [2.573, 0.197, 9.76], [4.431, 2.716, 10.979], [2.1, 7.782, 0.697], [6.827, 4.174, 2.994], [11.096, 6.559, 9.943], [8.618, 10.504, 1.303], [0.75, 1.941, 5.222], [3.525, 11.103, 5.69], [2.539, 7.931, 5.833]], "O": [[6.61, 6.276, 9.759], [6.719, 8.204, 6.552], [5.389, 9.244, 8.983], [8.197, 8.214, 8.88], [0.411, 8.46, 6.282], [0.836, 3.939, 5.146], [2.6, 1.379, 5.387], [6.803, 5.193, 4.901], [11.176, 5.728, 3.242], [8.465, 8.829, 2.342], [10.986, 8.177, 8.801], [10.414, 5.734, 5.854], [0.174, 1.536, 7.006], [3.925, 9.144, 6.762], [8.979, 7.14, 4.345], [0.7, 2.284, 0.532], [0.156, 7.246, 0.781], [2.365, 6.895, 7.527], [7.358, 11.319, 2.803], [2.833, 9.622, 9.271], [1.773, 7.176, 10.117], [8.287, 6.147, 2.133], [6.114, 2.427, 3.562], [1.997, 9.374, 1.963], [3.258, 3.886, 0.739], [5.316, 5.662, 6.973], [2.295, 9.741, 4.807], [7.244, 3.575, 1.15], [4.108, 8.243, 0.094], [11.168, 8.651, 3.577], [4.324, 10.807, 2.357], [9.242, 3.435, 6.673], [4.714, 0.662, 10.241], [6.892, 10.764, 0.219], [7.515, 3.84, 8.409], [4.959, 4.837, 2.553], [10.017, 3.752, 1.601], [9.587, 1.467, 8.65], [7.975, 6.127, 7.045], [4.239, 6.536, 9.348], [8.965, 3.445, 10.517], [4.981, 3.873, 9.543], [9.442, 8.32, 6.617], [11.376, 11.323, 4.812], [6.538, 7.515, 3.745], [0.153, 4.933, 11.267], [10.511, 10.541, 7.596], [2.311, 4.489, 3.16], [2.721, 2.279, 10.055], [7.002, 8.171, 11.247], [1.864, 0.312, 2.784], [2.943, 6.358, 1.618], [4.145, 7.101, 4.977], [6.849, 1.884, 10.608], [0.051, 3.056, 9.23], [8.899, 1.402, 0.862], [1.37, 6.565, 4.787], [10.229, 5.205, 8.759], [5.329, 1.447, 1.145], [10.544, 11.165, 2.07], [2.59, 11.235, 0.289], [3.801, 11.368, 7.778], [2.123, 4.865, 9.304], [8.696, 3.979, 3.971], [9.228, 9.487, 11.059], [11.189, 2.139, 3.412], [9.328, 6.822, 10.921], [0.684, 0.344, 9.292], [5.214, 0.058, 4.793]], "Si": [[10.913, 0.646, 8.183], [1.112, 5.071, 4.069], [7.997, 7.481, 3.053], [10.731, 8.978, 7.46], [8.068, 7.723, 7.344], [5.998, 0.602, 11.224], [2.672, 6.365, 8.999], [4.044, 9.789, 8.236], [8.017, 2.623, 0.126], [8.471, 8.177, 10.522], [2.827, 10.809, 1.805], [3.437, 4.887, 2.048]], "Ta": [[6.09, 4.998, 8.56], [8.762, 4.839, 5.595], [5.728, 0.651, 3.073], [5.412, 7.852, 10.273], [10.802, 7.34, 4.922], [0.488, 10.432, 3.348], [1.235, 3.555, 10.453], [5.891, 6.814, 5.472], [9.465, 3.436, 8.663], [10.663, 2.02, 1.694]]}}, "structure_relaxed_by_dft": {"cubic_cell_side_angstrom": 11.328, "positions_angstrom": {"Hf": [[10.144, 5.708, 1.402], [2.572, 0.168, 9.726], [4.48, 2.686, 10.927], [2.091, 7.784, 0.684], [6.818, 4.204, 2.936], [11.084, 6.517, 9.907], [8.624, 10.448, 1.308], [0.731, 1.975, 5.244], [3.521, 11.102, 5.662], [2.506, 7.92, 5.798]], "O": [[6.609, 6.235, 9.73], [6.685, 8.173, 6.483], [5.396, 9.208, 8.93], [8.154, 8.197, 8.838], [0.416, 8.439, 6.274], [0.856, 3.966, 5.167], [2.588, 1.413, 5.331], [6.761, 5.195, 4.856], [11.094, 5.692, 3.218], [8.475, 8.741, 2.301], [10.921, 8.135, 8.777], [10.379, 5.711, 5.844], [0.225, 1.532, 7.049], [3.935, 9.118, 6.682], [8.889, 7.06, 4.335], [0.712, 2.282, 0.582], [0.159, 7.214, 0.761], [2.371, 6.859, 7.474], [7.381, 11.231, 2.814], [2.821, 9.549, 9.177], [1.784, 7.164, 10.063], [8.178, 6.066, 2.124], [6.134, 2.434, 3.503], [1.99, 9.307, 2.035], [3.319, 3.845, 0.754], [5.28, 5.67, 6.919], [2.232, 9.756, 4.79], [7.097, 3.576, 1.061], [4.095, 8.252, 0.1], [11.053, 8.649, 3.583], [4.304, 10.754, 2.417], [9.229, 3.407, 6.62], [4.693, 0.594, 10.192], [6.902, 10.669, 0.209], [7.476, 3.797, 8.334], [4.947, 4.887, 2.585], [9.903, 3.727, 1.559], [9.53, 1.448, 8.643], [7.948, 6.088, 7.061], [4.243, 6.515, 9.301], [8.897, 3.455, 10.449], [4.953, 3.851, 9.468], [9.397, 8.284, 6.569], [11.291, 0.008, 4.83], [6.462, 7.522, 3.684], [0.158, 4.893, 11.243], [10.447, 10.502, 7.575], [2.294, 4.493, 3.14], [2.742, 2.239, 10.036], [7.0, 8.118, 11.226], [1.842, 0.341, 2.754], [2.92, 6.32, 1.545], [4.057, 7.056, 4.886], [6.794, 1.847, 10.531], [0.054, 3.017, 9.223], [8.832, 1.406, 0.851], [1.334, 6.581, 4.74], [10.225, 5.17, 8.711], [5.331, 1.376, 1.141], [10.503, 11.148, 2.085], [2.581, 11.079, 0.289], [3.788, 0.008, 7.737], [2.115, 4.844, 9.277], [8.657, 3.958, 3.945], [9.24, 9.439, 11.006], [11.112, 2.201, 3.435], [9.296, 6.767, 10.875], [0.662, 0.301, 9.322], [5.235, 0.101, 4.817]], "Si": [[10.869, 0.636, 8.198], [1.091, 5.072, 4.049], [7.931, 7.429, 3.025], [10.677, 8.943, 7.439], [8.013, 7.692, 7.307], [5.986, 0.537, 11.16], [2.677, 6.335, 8.95], [4.056, 9.746, 8.17], [7.954, 2.618, 0.1], [8.457, 8.135, 10.479], [2.82, 10.737, 1.83], [3.438, 4.879, 2.041]], "Ta": [[6.074, 4.986, 8.5], [8.711, 4.832, 5.565], [5.753, 0.645, 3.074], [5.407, 7.828, 10.242], [10.714, 7.328, 4.919], [0.51, 10.403, 3.405], [1.252, 3.516, 10.436], [5.808, 6.805, 5.402], [9.433, 3.416, 8.606], [10.603, 1.997, 1.715]]}}, "run_times": ["melt and quench on the learned potential PET-MAD-S 1.6 (with VASP's single points, to correct its pressure), 6 runs (98 to 102 atoms): 8,945 to 10,144 s each on 4 vCPUs (AMD EPYC).", "r²SCAN+rVV10 relaxation in VASP, 6 runs (98 to 102 atoms): 297 to 1,402 s each on 16 vCPUs (AMD EPYC, Intel Xeon).", "r²SCAN response to a field in VASP, 4 runs (98 to 102 atoms): 1,187 to 2,396 s each on 16 vCPUs (AMD EPYC, Intel Xeon).", "r²SCAN+rVV10 force constants in VASP, 4 runs (98 to 102 atoms): 445 to 641 s each on 16 vCPUs (AMD EPYC, Intel Xeon).", "r²SCAN+rVV10 elastic constants in VASP, 6 runs (98 to 102 atoms): 928 to 1,579 s each on 16 vCPUs (AMD EPYC, Intel Xeon).", "HSE06 levels in VASP, 4 runs (98 to 102 atoms): 267 to 367 s each on 16 vCPUs (AMD EPYC, Intel Xeon).", "r²SCAN optical spectrum in VASP, 4 runs (98 to 102 atoms): 680 to 1,029 s each on 16 vCPUs (AMD EPYC, Intel Xeon).", "r²SCAN response to a field in VASP (again, by damped steps, as the Born charges had missed their sum rule) (101 atoms): 1,777 s on 16 vCPUs (AMD EPYC)."]}